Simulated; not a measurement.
{"formula": "Sr2InNbO6", "space_group": "P2_1/c", "property": "the electronic and static permittivities, Born charges and optical vibrations at Γ", "method": {"name": "the dielectric response, starting from the crystal as relaxed in r²SCAN+rVV10", "program": "our DFT code", "run_in": "r²SCAN+rVV10", "as_run": ["Our DFT code calculated the response to a field by perturbation theory in r²SCAN, and the vibrations at Γ from displacements in r²SCAN+rVV10, for the relaxed crystal."], "by_quantity": ["birefringence: r²SCAN, of the electrons alone, at long wavelengths; in size", "electronic permittivity: r²SCAN", "refractive index: r²SCAN, of the electrons alone, at long wavelengths"], "in_general": "Perturbation theory gives the electronic permittivity and, except in most magnets, the Born charges. Where it can't take the ground state's functional, another stands in. Harmonic vibrations give the ions' part. Against measurements, r²SCAN's electronic permittivity was typically 5% off (HSE06's 2%), at worst 31% high or 66% low, and the top frequency 3%. Across 120 crystals, r²SCAN's static permittivity was typically 4% off below 20, and 21% above. Our DFT code gives the electrons' response and force constants. A repeat uses VASP. Our own scripts take slopes where runs give only forces or Berry phases, impose symmetry and sum rules, find the modes, and apply Gonze and Lee's formulas."}, "notes": ["Our DFT code calculated the response to a field by perturbation theory in r²SCAN, and the vibrations at Γ from displacements in r²SCAN+rVV10, for the relaxed crystal."], "values": {"electronic_permittivity": "4.32 (in r²SCAN)", "static_permittivity": 23.6, "refractive_index": "2.078 (in r²SCAN)", "birefringence": "0.009 (in r²SCAN)", "lowest_optical_vibration_at_Γ_in_cm⁻¹": 93, "highest_vibration_at_Γ_without_the_longitudinal_shift_in_cm⁻¹": 801, "highest_vibration_at_Γ_with_the_longitudinal_shift_in_cm⁻¹": 801}, "structure": {"cell": {"a": 5.72, "b": 5.75, "c": 9.918, "beta": 125.31}, "sites": [["Sr", "4e", 0.2436, 0.0299, 0.7497], ["In", "2a", 0, 0, 0], ["Nb", "2d", 0.5, 0, 0.5], ["O", "4e", 0.1902, 0.2062, 0.4641], ["O", "4e", 0.2573, 0.7254, 0.4619], ["O", "4e", 0.3307, 0.016, 0.2602]], "relaxed_in": "r²SCAN+rVV10", "starting_structure": "a measured one from the Crystallography Open Database"}, "notes_on_the_results": {"notes": ["Electronic permittivity ε∞, with the ions held: 4.31 along b, and from 4.30 to 4.34 in the plane of a and c, with a mean of 4.32. Well below the gap and above the vibrations, the mean gives a refractive index of 2.078, and the birefringence is 0.009.", "Born charges in e, as means over directions: Sr +2.50, In +4.07, Nb +6.68, O1 −2.62 (principal values −4.17, −1.87 and −1.81), O2 −2.63 (principal values −4.23, −1.85 and −1.81), O3 −2.63 (principal values −4.20, −1.93 and −1.75).", "Static permittivity, with the ions free and the cell held: 25.0 along b, and from 21.4 to 24.5 in the plane of a and c, with a mean of 23.6. Of the 19.3 that the ions add to the mean, 2.48 comes from the vibration at 213 cm⁻¹ (kinetic energy 56% O and 40% In), 2.01 from that at 198 cm⁻¹ (51% O, 32% In and 14% Nb) and 1.73 from that at 205 cm⁻¹ (50% O and 42% In). The lowest vibration that adds 0.1 or more is at 99 cm⁻¹ (83% Sr), and adds 0.25. The polar vibrations' mean frequency, weighted by what each adds and taken over inverse squares, is 189 cm⁻¹.", "Optical vibrations at Γ, without the longitudinal shift, run from 93 to 801 cm⁻¹, and number 57. The lowest one's kinetic energy is 63% Sr, 13% O, 12% Nb and 12% In, and the highest one's 100% O. With the field that a long polar wave brings, the polar vibrations reach 741 cm⁻¹ at most, so the highest frequency is still the 801 of one that isn't polar."]}, "run_times": {"this_calculation": ["Our DFT code, r²SCAN+rVV10 finite-difference Γ-point phonons with their ground state (20 atoms, 36 k-points): 72 s on 16 vCPUs (AMD EPYC).", "Our DFT code, r²SCAN DFPT permittivity and Born charges with their ground state (20 atoms, 36 k-points, further k-points of its own for the field's response): 12 s on 16 vCPUs (AMD EPYC).", "Together these used 22 vCPU-minutes."]}}